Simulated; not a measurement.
{"formula": "YIrSi", "space_group": "Pnma", "property": "shifts of the vibrations at Γ with pressure", "method": {"name": "harmonic modes at Γ, from force constants by perturbation theory in r²SCAN, in cells with 2% less and more volume, with the shape and atoms relaxed", "program": "Our DFT code, with our own scripts for the modes and their slopes", "known_error": "In our only test on a metal, Sb, the slope was nearly twice the measured one, while in 14 insulators without moments, half of 62 measured slopes, all under 10 cm⁻¹ per GPa, were met within 0.4."}, "notes": ["A Grüneisen parameter is −d ln ν/d ln V, and a slope is that times the frequency over the bulk modulus, both at zero pressure and 0 K.", "In our tests, two codes' Grüneisen parameters differed by up to 0.15 for lines above 170 cm⁻¹, and mostly by up to 0.4 for those from 90 to 150, and none under 90 was compared. For a line near 90 cm⁻¹ that pressure softens fast, they were −5.9 and −4.4.", "In our tests on 20 non-magnetic metals in r²SCAN, 1.5 times the k-points along each axis changed the highest line's Grüneisen parameter by 3% or less in 18, and by 10 and 14% in the other two.", "The k-points can move a metal's low modes far: in our tests a denser mesh raised one by half in one metal, and made a large imaginary one real in another.", "The values leave out spin–orbit coupling."], "caution": "Some of these results are doubtful; see the notes after them.", "values": {"highest_mode_slope_cm-1_per_GPa": 3.3, "highest_mode_gruneisen_parameter": 1.4, "least_gruneisen_parameter_of_modes_from_50_cm-1": 1.34, "modes": [{"frequency_cm-1": 88, "symmetry": "B3g", "allowed_in": "Raman", "gruneisen_parameter": 2.0, "slope_cm-1_per_GPa": 1.2, "kinetic_energy_and_motion": "Ir 94%"}, {"frequency_cm-1": 93, "symmetry": "Ag", "allowed_in": "Raman", "gruneisen_parameter": 1.7, "slope_cm-1_per_GPa": 1.1, "kinetic_energy_and_motion": "Ir 96%"}, {"frequency_cm-1": 98, "symmetry": "Au", "allowed_in": "neither Raman nor infrared", "gruneisen_parameter": 1.9, "slope_cm-1_per_GPa": 1.3, "kinetic_energy_and_motion": "Ir 95%"}, {"frequency_cm-1": 100, "symmetry": "B2g", "allowed_in": "Raman", "gruneisen_parameter": 3.2, "slope_cm-1_per_GPa": 2.1, "kinetic_energy_and_motion": "Ir 98%"}, {"frequency_cm-1": 102, "symmetry": "B1g", "allowed_in": "Raman", "gruneisen_parameter": 1.9, "slope_cm-1_per_GPa": 1.3, "kinetic_energy_and_motion": "Ir 99%"}, {"frequency_cm-1": 104, "symmetry": "B1u", "allowed_in": "infrared", "gruneisen_parameter": 2.9, "slope_cm-1_per_GPa": 2.0, "kinetic_energy_and_motion": "Ir 92%"}, {"frequency_cm-1": 112, "symmetry": "B3u", "allowed_in": "infrared", "gruneisen_parameter": 3.6, "slope_cm-1_per_GPa": 2.7, "kinetic_energy_and_motion": "Ir 83%"}, {"frequency_cm-1": 112, "symmetry": "Ag", "allowed_in": "Raman", "gruneisen_parameter": 1.6, "slope_cm-1_per_GPa": 1.1, "kinetic_energy_and_motion": "Ir 93%"}, {"frequency_cm-1": 119, "symmetry": "B3u", "allowed_in": "infrared", "gruneisen_parameter": 2.3, "slope_cm-1_per_GPa": 1.8, "kinetic_energy_and_motion": "Y 63%, Ir 35%"}, {"frequency_cm-1": 128, "symmetry": "B2g", "allowed_in": "Raman", "gruneisen_parameter": 1.6, "slope_cm-1_per_GPa": 1.3, "kinetic_energy_and_motion": "Ir 85%"}, {"frequency_cm-1": 130, "symmetry": "Ag", "allowed_in": "Raman", "gruneisen_parameter": 2.1, "slope_cm-1_per_GPa": 1.8, "kinetic_energy_and_motion": "Y 95%"}, {"frequency_cm-1": 144, "symmetry": "B1g", "allowed_in": "Raman", "gruneisen_parameter": 1.5, "slope_cm-1_per_GPa": 1.4, "kinetic_energy_and_motion": "Y 89%"}, {"frequency_cm-1": 146, "symmetry": "B1u", "allowed_in": "infrared", "gruneisen_parameter": 1.9, "slope_cm-1_per_GPa": 1.8, "kinetic_energy_and_motion": "Y 66%, Ir 28%"}, {"frequency_cm-1": 147, "symmetry": "B2u", "allowed_in": "infrared", "gruneisen_parameter": 2.1, "slope_cm-1_per_GPa": 2.0, "kinetic_energy_and_motion": "Y 62%, Ir 36%"}, {"frequency_cm-1": 154, "symmetry": "B2g", "allowed_in": "Raman", "gruneisen_parameter": 1.9, "slope_cm-1_per_GPa": 1.9, "kinetic_energy_and_motion": "Y 75%, Ir 16%"}, {"frequency_cm-1": 158, "symmetry": "Au", "allowed_in": "neither Raman nor infrared", "gruneisen_parameter": 1.8, "slope_cm-1_per_GPa": 1.9, "kinetic_energy_and_motion": "Y 96%"}, {"frequency_cm-1": 164, "symmetry": "Ag", "allowed_in": "Raman", "gruneisen_parameter": 1.6, "slope_cm-1_per_GPa": 1.7, "kinetic_energy_and_motion": "Y 82%"}, {"frequency_cm-1": 165, "symmetry": "B3u", "allowed_in": "infrared", "gruneisen_parameter": 1.6, "slope_cm-1_per_GPa": 1.7, "kinetic_energy_and_motion": "Y 86%"}, {"frequency_cm-1": 178, "symmetry": "B3g", "allowed_in": "Raman", "gruneisen_parameter": 1.86, "slope_cm-1_per_GPa": 2.2, "kinetic_energy_and_motion": "Y 96%"}, {"frequency_cm-1": 194, "symmetry": "B1u", "allowed_in": "infrared", "gruneisen_parameter": 1.79, "slope_cm-1_per_GPa": 2.3, "kinetic_energy_and_motion": "Y 84%"}, {"frequency_cm-1": 200, "symmetry": "B2g", "allowed_in": "Raman", "gruneisen_parameter": 1.36, "slope_cm-1_per_GPa": 1.8, "kinetic_energy_and_motion": "Y 99%"}, {"frequency_cm-1": 256, "symmetry": "B1u", "allowed_in": "infrared", "gruneisen_parameter": 2.13, "slope_cm-1_per_GPa": 3.6, "kinetic_energy_and_motion": "Si 81%; stretches Ir–Si"}, {"frequency_cm-1": 261, "symmetry": "Ag", "allowed_in": "Raman", "gruneisen_parameter": 2.32, "slope_cm-1_per_GPa": 4.0, "kinetic_energy_and_motion": "Si 87%; stretches Ir–Si"}, {"frequency_cm-1": 291, "symmetry": "B3u", "allowed_in": "infrared", "gruneisen_parameter": 2.09, "slope_cm-1_per_GPa": 4.0, "kinetic_energy_and_motion": "Si 94%; stretches Ir–Si"}, {"frequency_cm-1": 315, "symmetry": "B2g", "allowed_in": "Raman", "gruneisen_parameter": 1.59, "slope_cm-1_per_GPa": 3.3, "kinetic_energy_and_motion": "Si 89%; stretches Ir–Si"}, {"frequency_cm-1": 317, "symmetry": "B3u", "allowed_in": "infrared", "gruneisen_parameter": 1.39, "slope_cm-1_per_GPa": 2.9, "kinetic_energy_and_motion": "Si 87%; stretches Ir–Si"}, {"frequency_cm-1": 327, "symmetry": "Au", "allowed_in": "neither Raman nor infrared", "gruneisen_parameter": 1.37, "slope_cm-1_per_GPa": 3.0, "kinetic_energy_and_motion": "Si 98%; stretches Ir–Si"}, {"frequency_cm-1": 330, "symmetry": "B1u", "allowed_in": "infrared", "gruneisen_parameter": 1.41, "slope_cm-1_per_GPa": 3.1, "kinetic_energy_and_motion": "Si 91%; stretches Ir–Si"}, {"frequency_cm-1": 334, "symmetry": "B3g", "allowed_in": "Raman", "gruneisen_parameter": 1.38, "slope_cm-1_per_GPa": 3.0, "kinetic_energy_and_motion": "Si 97%; stretches Ir–Si"}, {"frequency_cm-1": 334, "symmetry": "B2u", "allowed_in": "infrared", "gruneisen_parameter": 1.44, "slope_cm-1_per_GPa": 3.2, "kinetic_energy_and_motion": "Si 88%; stretches Ir–Si"}, {"frequency_cm-1": 342, "symmetry": "Ag", "allowed_in": "Raman", "gruneisen_parameter": 1.42, "slope_cm-1_per_GPa": 3.2, "kinetic_energy_and_motion": "Si 94%; stretches Ir–Si"}, {"frequency_cm-1": 354, "symmetry": "B1g", "allowed_in": "Raman", "gruneisen_parameter": 1.34, "slope_cm-1_per_GPa": 3.1, "kinetic_energy_and_motion": "Si 89%; stretches Ir–Si"}, {"frequency_cm-1": 361, "symmetry": "B2g", "allowed_in": "Raman", "gruneisen_parameter": 1.4, "slope_cm-1_per_GPa": 3.3, "kinetic_energy_and_motion": "Si 97%; stretches Ir–Si"}], "bulk_modulus_GPa": 151, "percent_change_of_axes_for_1_percent_of_volume": {"a": 0.31, "b": 0.28, "c": 0.4}}, "structure": {"cell": {"a": 6.852, "b": 4.222, "c": 7.428}, "sites": [["Y", "4c", 0.0014, 0.25, 0.1877], ["Ir", "4c", 0.1559, 0.25, 0.5665], ["Si", "4c", 0.3002, 0.25, 0.8912]], "relaxed_in": "r²SCAN", "starting_structure": "a calculated one from the Materials Project"}, "ground_state": {"method": "r²SCAN", "program": "our DFT code", "energy_above_hull_meV_per_atom": 0, "magnetic_order": "none"}, "notes_on_the_results": {"notes": ["If it's really a metal, free electrons largely hide the infrared lines.", "A separate calculation of its harmonic spectrum, by frozen waves, found no imaginary mode at its own wavevectors.", "The remaining notes are on the crystal's structure and ground state.", "An estimate puts this formula's other structure higher. It rests on a stored DFT result in ABINIT's r²SCAN, shifted by a fit to the scale of our DFT code's r²SCAN. Only the shift depends on a structure that a learned potential relaxed."]}, "run_times": {"this_property": ["Our DFT code, r²SCAN relaxation in a fixed cell, 6 runs (12 atoms, 400 k-points): from 13 s (2 steps) to 26 s (4 steps) on 16 vCPUs (AMD EPYC), summing to 1.9 min.", "Our DFT code, r²SCAN DFPT Γ-point phonons with their ground state, 3 runs (12 atoms, 400 k-points): 9.9 to 15 min each on 16 vCPUs, summing to 36 min.", "Together these used 10 vCPU-hours."]}}